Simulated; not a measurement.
{"formula": "Pb2O3", "space_group": "P2_1/c", "property": "relaxed structure and ground state", "method": {"name": "r²SCANh", "program": "dft", "in_general": "The crystal is relaxed with density functional theory in a plane-wave PAW code, using r²SCANh, a hybrid of r²SCAN with a tenth of exact exchange, with spin. DFT starts from a learned potential's guess (PET-MAD or PET-OMat) where that lies near the starting structure, and from the starting structure too where the guess goes far. A few collinear magnetic orders are tried wherever a moment survives, and the relaxation keeps the starting symmetry unless such an order lowers it. All this is at 0 K, for perfectly ordered crystals, without zero-point energy, spin–orbit coupling, a Hubbard U or long-range dispersion forces. Here r²SCAN relaxes each crystal first and searches its magnetic orders. r²SCANh then relaxes it again on a coarser k-mesh, and its energy is corrected to the usual mesh by the change that r²SCAN shows between the two. That leaves an error of about 2 meV per atom in an insulator, and up to 20 in a metal. Where both functionals give a crystal no moments and a gap of over 0.15 eV, and r²SCAN shows that the coarser mesh displaces its structure, that is corrected in the same way.", "caveats": ["Spin–orbit coupling, which is left out, may narrow this gap. In our tests on 186 insulators with lead, pooled over methods from PBE and r²SCAN to hybrids and G₀W₀, it took 0.3 eV off the gap in the median, and up to 1.4."]}, "values": {"volume_Å3_per_atom": 15.48, "density_g_per_cm3": 9.92, "formation_energy_eV_per_atom": -1.058, "band_gap_eV": 2.04, "least_direct_gap_eV": 2.21, "magnetic_order": "none"}, "structure": {"cell": {"a": 7.585, "b": 5.647, "c": 7.855, "beta": 113.03}, "sites": [["Pb", "4e", 0.0863, 0.2458, 0.1166], ["Pb", "4e", 0.387, 0.7426, 0.8478], ["O", "4e", 0.06, 0.0714, 0.3574], ["O", "4e", 0.1896, 0.5893, 0.5514], ["O", "4e", 0.3658, 0.1267, 0.7597]], "relaxed_in": "r²SCANh", "starting_structure": "a calculated one from the Materials Project", "before_relaxation": {"space_group": "P2_1/c", "cell": {"a": 7.601, "b": 5.681, "c": 7.851, "beta": 112.93}, "sites": [["Pb", "4e", 0.0886, 0.2456, 0.1171], ["Pb", "4e", 0.3877, 0.7417, 0.8539], ["O", "4e", 0.0663, 0.0675, 0.3596], ["O", "4e", 0.1906, 0.5912, 0.5504], ["O", "4e", 0.3687, 0.1269, 0.7651]]}}, "notes_on_the_results": {"notes": ["Relaxed Pb₂O₃: space group P2_1/c, 20 atoms in the primitive cell, 15.48 Å³ per atom, 9.92 g/cm³", "Neighbours: Pb1 has 6 O at 2.10 to 2.22 Å [PbO₆ octahedron, angles 80 to 96°]. Pb2 has 6 O (3 at 2.26 to 2.43 and 3 at 2.75 to 3.07 Å) [1 more O at 3.31 Å]. O1 has 3 Pb (1 at 2.20, 1 at 2.21 and 1 at 2.22 Å). O2 has 4 Pb (2 at 2.18, 1 at 2.38 and 1 at 2.75 Å). O3 has 4 Pb (3 at 2.10 to 2.43 and 1 at 3.01 Å). The shortest Pb–Pb distance is 3.30 Å.", "Formation energy: −1.058 eV per atom, from fcc Pb (space group Fm-3m) and O₂ molecules.", "Magnetism: no moments.", "r²SCAN had relaxed the crystal to 15.63 Å³ per atom.", "Band gap (r²SCANh): 2.04 eV, indirect, from a point near k = (0, 0.17, 0) to the zone-boundary point k = (0.5, 0, 0). The least direct gap is 2.21 eV, at the zone-boundary point k = (0.5, 0, 0). Spin–orbit coupling, which is left out, may narrow this gap. In our tests on 186 insulators with lead, pooled over methods from PBE and r²SCAN to hybrids and G₀W₀, it took 0.3 eV off the gap in the median, and up to 1.4. On this structure r²SCAN's gap is 1.47 eV, and its least direct gap is 1.61 eV. Here k is in the reciprocal axes of the conventional cell."]}, "run_times": {"this_calculation": ["r²SCAN single point, 2 runs (20 atoms): 13 s (24 k-points) and 14 s (36 k-points, spin-polarised) on 4 vCPUs (AMD EPYC).", "r²SCAN single point, 2 runs (20 atoms): 12 s (120 k-points) and 18 s (192 k-points) on 16 vCPUs (AMD EPYC).", "r²SCAN relaxation (20 atoms, 36 k-points, 7 steps): 8 s on 16 vCPUs (AMD EPYC).", "r²SCANh relaxation (20 atoms, 24 k-points, 7 steps): 2.4 min on 16 vCPUs (Intel Xeon).", "r²SCAN single point with band energies, 2 runs (20 atoms, 36 k-points): 5 s (bands at 50 k-points) and 8 s (bands at 93 k-points) on 16 vCPUs (AMD EPYC).", "r²SCANh single point with band energies (20 atoms, 75 k-points, bands at 3 k-points): 77 s on 16 vCPUs (AMD EPYC).", "Together these used 74 vCPU-minutes."]}}